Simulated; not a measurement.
{"formula": "AcS2", "space_group": "P2_1/c", "property": "refractive index and optical absorption", "method": {"name": "r²SCAN+rVV10 by independent particles, moved to HSE06's gap, without excitons, local fields, phonons or spin–orbit coupling", "program": "dft", "known_error": "In our tests on 54 crystals with direct gaps over 1.2 eV, it missed the refractive index measured below the gap by 3% on average, while Abbe numbers were about a quarter too high, and absorption near the edge was often only half the measured."}, "notes": ["Local fields, which are strong in a molecule or a molecular ion, would lower the index most along its bonds, and can halve the birefringence.", "The onsets share the error of HSE06's gap. In our tests on 150 semiconductors to which it gave 1 to 4 eV, HSE06 missed the measured gap by 0.3 eV on average, and was up to about 1 eV too narrow in ionic ones.", "The remaining notes are on the crystal's structure and ground state.", "The gap in r²SCAN+rVV10 is typically 20 to 30% too narrow, by our tests."], "values": {"refractive_index_at_long_wavelengths": 2.55, "electronic_permittivity": 6.52, "refractive_index_at_589_nm": 2.73, "refractive_index_at_589_nm_by_polarisation": {"along a": 2.54, "along b": 2.72, "along c": 2.92}, "birefringence_at_long_wavelengths": 0.255, "birefringence_at_589_nm": 0.378, "abbe_number": null, "onset_of_direct_absorption_at_1_per_μm_eV": 3.05, "onset_above_band_gap_eV": 1.32, "onset_of_direct_absorption_at_10_per_μm_eV": 3.09, "direct_absorption_at_589_nm_per_μm": 0, "efficiency_of_an_ideal_solar_cell_0.5_μm_thick_by_direct_absorption_percent": 2.4}, "structure": {"cell": {"a": 8.439, "b": 4.268, "c": 8.426, "beta": 90.43}, "sites": [["Ac", "4e", 0.2236, 0.2098, 0.1321], ["S", "4e", 0.1352, 0.7368, 0.3752], ["S", "4e", 0.4986, 0.6483, 0.1019]], "relaxed_in": "r²SCAN+rVV10", "starting_structure": "a calculated one from the Alexandria database"}, "ground_state": {"method": "r²SCAN+rVV10", "program": "dft", "energy_above_hull_meV_per_atom": 0, "magnetic_order": "none"}, "notes_on_the_results": {"notes": ["Every transition is moved up by 0.49 eV, which makes the least direct gap 2.24 eV, as in HSE06. The band gap in HSE06 is 1.72 eV, and without phonons nothing is absorbed between the two.", "The transition across r²SCAN+rVV10's least direct gap, at Γ, is forbidden or nearly so: its Kane energy 2|p|²/m is under 0.01 eV. The first transition at that point whose mean Kane energy is 1 eV or more lies 1.30 eV higher.", "Direct absorption that is under 1 per μm, but can still matter in a thick piece, begins at the least direct gap of 2.24 eV.", "Some polarisation reaches 1 per μm at 3.04 eV, and at 3.13 eV all of them do, a spread of 0.10 eV. The first polarisation lies at 7° from c and the last along a, 83° apart.", "Up to 9 eV, the mean ε₂, smoothed by 0.1 eV, has peaks of 4.9 at 3.3 eV and 11 at 7.0 eV.", "The mean index rises by 0.1800 from 656 to 486 nm, for an Abbe number of 9.6, which doesn't count, since the crystal absorbs at or near those wavelengths.", "Sunlight (AM1.5G) offers 21.8 mA/cm² above the band gap of 1.72 eV, of which a film 500 nm thick on a mirror, with no reflection at its front, absorbs 1.9 by direct transitions. With only the radiative loss of a perfect absorber with that gap, a film's efficiency would be 2.4%. With so indirect a gap a real film also absorbs with a phonon's help, as silicon does, and could be far more efficient."]}, "run_times": {"this_property": ["HSE06 single point with band energies (12 atoms, 72 k-points, bands at 1 k-point): 45 s on 32 vCPUs (Intel Xeon).", "r²SCAN+rVV10 single point with independent-particle optics, 2 runs (12 atoms, 60 k-points): 47 s (1 k-point for the optics, 70 empty bands) and 14 min (104 empty bands, k·p interpolation between the k-points) on 4 vCPUs (Intel Xeon).", "Together these used 84 vCPU-minutes."]}}